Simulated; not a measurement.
{"formula": "Ca2Pt4InGa3", "space_group": "P-4m2", "property": "electric field gradients and quadrupole couplings", "method": {"name": "r²SCAN", "program": "dft", "known_error": "These runs use's own PAW data, which differ from the ground state's."}, "notes": ["The gradients are for atoms at rest. Vzz is the tensor's principal value of largest size. A coupling is the size of eQVzz/h, for the isotope's tabulated quadrupole moment Q (Stone, IAEA, INDC(NDS)-0833, 2021). A site's number counts its element's sites in the structure's order.", "Spin–orbit coupling is left out, which can move the gradients at and beside Pt and In. In our tests it moved some heavy elements' by next to nothing, and Bi's in Bi₂Se₃ by over half."], "caution": "Some of these results are doubtful; see the notes after them.", "structure": {"cell": {"a": 4.17, "c": 11.109}, "sites": [["Ca", "2g", 0, 0.5, 0.2433], ["Pt", "1a", 0, 0, 0], ["Pt", "1b", 0.5, 0.5, 0], ["Pt", "2g", 0, 0.5, 0.6497], ["In", "1c", 0.5, 0.5, 0.5], ["Ga", "1d", 0, 0, 0.5], ["Ga", "2g", 0, 0.5, 0.8714]], "relaxed_in": "r²SCAN", "starting_structure": "a calculated one from the Alexandria database"}, "values": {"sites": {"Ca": {"Vzz_1e21_V_per_m2": 1.64, "asymmetry": 0.04, "isotope": "43Ca", "quadrupole_coupling_size_MHz": 1.61, "highest_NQR_line_MHz": 0.346}, "Pt1": {"Vzz_1e21_V_per_m2": 11.1, "asymmetry": 0.0, "Vzz_axis": "along c"}, "Pt2": {"Vzz_1e21_V_per_m2": 10.9, "asymmetry": 0.0, "Vzz_axis": "along c"}, "Pt3": {"Vzz_1e21_V_per_m2": -15.7, "asymmetry": 0.06, "Vzz_axis": "along c (towards a neighbouring Ga)"}, "In": {"Vzz_1e21_V_per_m2": -7.58, "asymmetry": 0.0, "isotope": "115In", "quadrupole_coupling_size_MHz": 141, "highest_NQR_line_MHz": 23.6}, "Ga1": {"Vzz_1e21_V_per_m2": -3.33, "asymmetry": 0.0, "isotope": "69Ga", "quadrupole_coupling_size_MHz": 13.8, "highest_NQR_line_MHz": 6.88}, "Ga2": {"Vzz_1e21_V_per_m2": -6.74, "asymmetry": 0.01, "isotope": "69Ga", "quadrupole_coupling_size_MHz": 27.9, "highest_NQR_line_MHz": 13.9}}}, "ground_state": {"method": "r²SCAN", "program": "dft", "energy_above_hull_meV_per_atom": 20, "magnetic_order": "none"}, "notes_on_the_results": {"notes": ["By Löwdin's projections in the DFT code, Pt1's d orbitals hold 9.01 electrons, and dxy + dx²−y² − (dxz + dyz)/2 − dz² is −0.10, with z along the axis of Vzz; Pt2's d orbitals hold 9.01 electrons, and dxy + dx²−y² − (dxz + dyz)/2 − dz² is −0.10, with z along the axis of Vzz; Pt3's d orbitals hold 9.09 electrons, and dxy + dx²−y² − (dxz + dyz)/2 − dz² is +0.08, with z along the axis of Vzz. These counts move charge from anions to cations, so they compare only between sites with like neighbours, and to about 0.03 electron. A positive imbalance makes Vzz more positive, but uneven p orbitals, which aren't counted, often outweigh it.", "The gradient at Pt1, Pt2 and Pt3 is what is left of large parts that cancel.", "At Ca, In, Ga1 and Ga2, a coarser mesh of k-points may change the gradient by up to a quarter, or by 0.04 × 10²¹ V/m² where it is small.", "We haven't compared a gradient at Pt1, Pt2 and Pt3 with measurement, so the known error doesn't cover it."]}, "run_times": {"this_property": ["r²SCAN single point with electric field gradients (10 atoms, 1,960 k-points): 2.5 min on 4 vCPUs (Intel Xeon).", "r²SCAN single point with electric field gradients on a coarser k-mesh as a check (10 atoms, 968 k-points): 90 s on 4 vCPUs (Intel Xeon).", "r²SCAN single point (10 atoms, 432 k-points): 51 s on 4 vCPUs (AMD EPYC).", "Together these used 19 vCPU-minutes."]}}